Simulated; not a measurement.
{"formula": "KMgNiIO6", "space_group": "P312", "property": "magnetic ground state among collinear orders", "method": {"name": "r²SCAN", "program": "dft", "known_error": "On insulators without a U in our tests, it told rightly whether a magnet has a net moment or is an antiferromagnet in 124 of 135, missed measured ordered moments by 0.4 μB on average, and gave an order to 9 of 22 that really have none. Its competing phases and elements may have used any of our builds. Put on one zero, their energies agreed within 0.13 meV per atom in nine of ten, but about one magnetic run in fifty ended in another state."}, "notes": ["The moments are spins alone, and a site's is that within a sphere whose radius is about 0.4 of its atom's shortest bond.", "The values with spin–orbit coupling rest on a further run, with no atom moved and the spins started along c. All the others leave it out."], "caution": "Some of these results are doubtful; see the notes after them.", "values": {"magnetic_order": "ferromagnetic", "kind_of_order_is_decided_in_this_method": false, "net_moment_μB_per_formula_unit": 2.0, "magnetisation_T": 0.15, "site_moments_μB": {"Ni": 1.64, "O": 0.05}, "with_spin_orbit": {"sizes_of_spin_moments_μB": {"Ni": 1.64}, "net_spin_moment_μB_per_formula_unit": 2.0}, "without_it_on_the_same_k_points": {"sizes_of_spin_moments_μB": {"Ni": 1.64}, "net_spin_moment_μB_per_formula_unit": 2.0}, "list_of_orders": [{"order": "spins opposed in 2/3 of the Ni–Ni pairs at 5.19 Å and all at 6.48 Å", "energy_meV_per_magnetic_atom": -0.1}, {"order": "spins opposed in 2/3 of the Ni–Ni pairs at 5.19 Å and none at 6.48 Å", "energy_meV_per_magnetic_atom": -0.1}, {"order": "spins opposed in none of the Ni–Ni pairs at 5.19 Å and all at 6.48 Å", "energy_meV_per_magnetic_atom": 0.0}, {"order": "parallel spins", "energy_meV_per_magnetic_atom": 0}]}, "structure": {"cell": {"a": 5.19, "c": 6.475}, "sites": [["K", "1a", 0, 0, 0], ["Mg", "1b", 0, 0, 0.5], ["Ni", "1d", "1/3", "2/3", 0.5], ["I", "1f", "2/3", "1/3", 0.5], ["O", "6l", 0.3601, 0.0267, 0.6593]], "relaxed_in": "r²SCAN", "starting_structure": "a calculated one from the Materials Project"}, "ground_state": {"method": "r²SCAN", "program": "dft", "energy_above_hull_meV_per_atom": 11}, "notes_on_the_results": {"notes": ["By their coarse meshes of k-points, the list's energies can be several meV off.", "The lowest orders that were compared lie within 1 meV per magnetic atom of each other, so in this method the crystal would order only below about 10 K, if at all, unless other pairs of spins couple more strongly.", "Learned potentials relaxed some other structures of this formula and put them higher, and DFT didn't calculate them, so one may still be lower.", "The magnetic order is undecided, since the lowest states are too close to rank with confidence. One of them has opposed spins and no net moment, and the values are for another.", "No state is clearly lower than this one, of those found from five collinear starts. The list's distances and energies, per Ni, are from rougher runs with fewer k-points, on the structure relaxed from parallel spins. With the full k-points, and relaxed only where that promised a gain, the best other state lies 0.1 meV per Ni lower. That is so slight that parallel spins are shown by convention. The list leaves out the state without moments, which lies at +1802.", "Without a U, the gap in r²SCAN of a compound with moments on an open d shell can be several times too narrow."]}}